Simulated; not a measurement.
{"formula": "MgZnPdO4", "space_group": "Imma", "property": "large polarons", "method": {"name": "r²SCAN, by Fröhlich's model and Feynman's solution of it, from the band masses, the Born charges and the vibrations at Γ", "program": "dft", "known_error": "In our tests on six simple semiconductors and halides, the electrons' coupling lay within 20% of the value that follows from measurements in five (listed by Devreese, arXiv:cond-mat/0004497) and was half of it in CuCl (whose measured phonon we took from memory), and holes, edges of d or f bands and compounds of Pb, Bi or Po weren't tested."}, "notes": ["Masses are in electron masses, at the polar phonons' energy from each band edge, and α is the Fröhlich coupling. The model leaves out short-range forces, which can trap a carrier whatever its α.", "Here k is in the reciprocal vectors of the cell that is given.", "The remaining notes are on the crystal's structure and ground state.", "The gap of an oxide of Zn, Cd, In or tetravalent Sn in r²SCAN is often half the real one."], "caution": "Some of these results are doubtful; see the notes after them.", "values": {"electron_frohlich_coupling": null, "electron_polaron_binding_meV": null, "electron_polaron_mass_m_e": null, "hole_frohlich_coupling": 1.94, "hole_polaron_binding_meV": 109, "hole_polaron_mass_m_e": 3.3, "mean_longitudinal_polar_phonon_meV": 54}, "structure": {"cell": {"a": 5.909, "b": 6.044, "c": 8.466}, "sites": [["Mg", "4c", 0.25, 0.25, 0.25], ["Zn", "4e", 0, 0.25, 0.6468], ["Pd", "4a", 0, 0, 0], ["O", "8h", 0, 0.0209, 0.2368], ["O", "8i", 0.2274, 0.25, 0.0026]], "relaxed_in": "r²SCAN", "starting_structure": "a calculated one from the Alexandria database"}, "ground_state": {"method": "r²SCAN", "program": "dft", "energy_above_hull_meV_per_atom": 0, "magnetic_order": "none"}, "notes_on_the_results": {"notes": ["ε∞ is 5.78 and ε₀ is 10.7, and 1/ε∞ − 1/ε₀, as a mean over directions, is 0.0803. The longitudinal polar modes that screen most lie between 20 and 84 meV. One mean stands for them only roughly.", "Electrons, at the zone-boundary point k = (0, 0, 1): the conductivity mass is 0.48, and α uses ⟨√m⟩² = 0.49. Summed over the polar modes, α is 0.92, and with a mean phonon of 54 meV the length √(ħ/2mω) is 12.0 Å. The polaron is bound by 50.4 meV, and its mass is 0.57. None of these numbers for the electrons counts as a value, since in r²SCAN another valley at a point near k = (0.5, 0.41, 0), or a flat stretch of the band, lies within 0.05 eV of their edge, and the model leaves that out.", "Holes, at the zone-boundary point k = (0, 0, 1): the conductivity mass is 2.1, and α uses ⟨√m⟩² = 2.3. Summed over the polar modes, α is 1.94, and with a mean phonon of 55 meV the length √(ħ/2mω) is 5.5 Å. The polaron is bound by 109 meV, and its mass is 3.3. With the band's anisotropy, the coupling is taken to add to the polaron's mass as α = 2.24 would in a round band. By direction and band, the masses run from about 1.5 to 5.3 or more, so one mass stands for them only roughly. So heavy a carrier, with so short a length, may really be a small polaron, which this model doesn't describe.", "With so narrow a calculated gap, ε∞ and a light band's mass can be far off, and the polarons' values with them."]}, "run_times": {"this_property": ["r²SCAN DFPT Γ-point phonons, permittivity and Born charges with their ground state (14 atoms, 144 k-points, further k-points of its own for the field's response): 52 s on 16 vCPUs (Intel Xeon).", "r²SCAN single point with band energies, 2 runs (14 atoms, 4×4×4 k-mesh): 12 s (bands at 20 k-points) and 18 s (bands at 56 k-points) on 4 vCPUs (Intel Xeon).", "Together these used 16 vCPU-minutes."]}}